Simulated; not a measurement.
{"series": "Reduction of Ti(IV) with n × fluoride, at a net charge of +2, to Ti(III), with no proton", "what_changes": "the number of ligands, n", "about": "These values are gathered from the members' own records, and the series may have further members that aren't given here. A pair of members is compared in the methods that have both. The methods disagree on it if two put it in opposite orders, each by more than any stated margin, and it's otherwise too close to tell if one is within that margin. Signs are counted likewise. A percentage is null where the mean size is within the margin. Agreement between methods doesn't show that they're right.", "quantities": [{"quantity": "standard potential against the hydrogen electrode, in V, with 12 outer waters", "methods_and_checks": ["Single points in def2-TZVPD and SMD water, with any CCSD(T) in a local approximation (DLPNO) and near its basis limit, on B3LYP-D4's structures and vibrations of the lowest forms that a learned potential proposed, at 25 °C. Any CCSD(T) has ωB97M-V's outer waters. All methods share their arrangements, which scatter by about 6 kJ/mol a solute, so small differences between members may be chance. Against 76 potentials that were measured, or follow from measured constants, ωB97M-V's values with 12 outer waters were 0.20 V off on average (34% of their mean size), with a mean error of +0.12. The other methods' average misses were: PBE0-D3(BJ) 0.19, r²SCAN-D4 0.31, CCSD(T) 0.08 (on 12). Between like-charged cases that differ only in the ion or the ligand, the 104 changes were off by 35% of their measured mean size, and 96% of the 83 of 0.2 V or more had the right sign. Within one oxidation state, the 46 changes were off by 14% of their measured mean size, and 100% of the 35 of 0.2 V or more had the right sign. The check of ωB97M-V, whose marks were 0.3 V, 50% and 85%, was passed."], "members": [{"member": "n = 1", "note": "[TiF(OH)(H₂O)₄]²⁺ + e⁻ ⇌ [TiF(OH)(H₂O)₄]⁺. Its record lists a doubt.", "ωB97M-V": 0.25, "PBE0-D3(BJ)": 0.11, "r²SCAN-D4": -0.39}, {"member": "n = 2", "note": "[TiF₂(H₂O)₄]²⁺ + e⁻ ⇌ [TiF₂(H₂O)₄]⁺.", "ωB97M-V": 0.62, "PBE0-D3(BJ)": 0.46, "r²SCAN-D4": -0.13}], "agreement": {"margin": 0.05, "all methods": {"on_each_member's_sign": {"agree": 0, "disagree": 2}, "on_each_pair's_order": {"agree": 1, "disagree": 0}}, "PBE0-D3(BJ) against ωB97M-V": {"on_each_member's_sign": {"agree": 2, "disagree": 0}, "on_each_pair's_order": {"agree": 1, "disagree": 0}, "mean_difference": -0.15, "mean_absolute_difference_as_percent_of_the_mean_size": 34.5, "mean_absolute_difference_in_changes_between_members_as_percent_of_their_mean_size": 5.4}, "r²SCAN-D4 against ωB97M-V": {"on_each_member's_sign": {"agree": 0, "disagree": 2}, "on_each_pair's_order": {"agree": 1, "disagree": 0}, "mean_difference": -0.695, "mean_absolute_difference_as_percent_of_the_mean_size": 159.8, "mean_absolute_difference_in_changes_between_members_as_percent_of_their_mean_size": 29.7}}}, {"quantity": "standard potential against the hydrogen electrode, in V, with no outer waters", "methods_and_checks": ["Single points in def2-TZVPD and SMD water, with any CCSD(T) in a local approximation (DLPNO) and near its basis limit, on B3LYP-D4's structures and vibrations of the lowest forms that a learned potential proposed, at 25 °C. Each species' form was chosen by ωB97M-V, allowing for outer waters, and so needn't be its lowest without them, or in another method. Against 76 potentials that were measured, or follow from measured constants, ωB97M-V's values with no outer waters were 0.47 V off on average (83% of their mean size), with a mean error of +0.43. The other methods' average misses were: PBE0-D3(BJ) 0.36, r²SCAN-D4 0.27, LC-ωPBE-D3(BJ) 0.44, CCSD(T) 0.29 (on 12). Between like-charged cases that differ only in the ion or the ligand, the 104 changes were off by 29% of their measured mean size, and 99% of the 83 of 0.2 V or more had the right sign. Within one oxidation state, the 46 changes were off by 18% of their measured mean size, and 100% of the 35 of 0.2 V or more had the right sign. The check of ωB97M-V, whose marks were 0.3 V, 50% and 85%, was missed."], "members": [{"member": "n = 1", "note": "[TiF(OH)(H₂O)₄]²⁺ + e⁻ ⇌ [TiF(OH)(H₂O)₄]⁺. Its record lists a doubt.", "ωB97M-V": 0.69, "PBE0-D3(BJ)": 0.39, "r²SCAN-D4": -0.06, "LC-ωPBE-D3(BJ)": 0.6}, {"member": "n = 2", "note": "[TiF₂(H₂O)₄]²⁺ + e⁻ ⇌ [TiF₂(H₂O)₄]⁺.", "ωB97M-V": 1.25, "PBE0-D3(BJ)": 0.95, "r²SCAN-D4": 0.46, "LC-ωPBE-D3(BJ)": 1.17}], "agreement": {"margin": 0.05, "all methods": {"on_each_member's_sign": {"agree": 1, "disagree": 1}, "on_each_pair's_order": {"agree": 1, "disagree": 0}}, "PBE0-D3(BJ) against ωB97M-V": {"on_each_member's_sign": {"agree": 2, "disagree": 0}, "on_each_pair's_order": {"agree": 1, "disagree": 0}, "mean_difference": -0.3, "mean_absolute_difference_as_percent_of_the_mean_size": 30.9, "mean_absolute_difference_in_changes_between_members_as_percent_of_their_mean_size": 0.0}, "r²SCAN-D4 against ωB97M-V": {"on_each_member's_sign": {"agree": 1, "disagree": 1}, "on_each_pair's_order": {"agree": 1, "disagree": 0}, "mean_difference": -0.77, "mean_absolute_difference_as_percent_of_the_mean_size": 79.4, "mean_absolute_difference_in_changes_between_members_as_percent_of_their_mean_size": 7.1}, "LC-ωPBE-D3(BJ) against ωB97M-V": {"on_each_member's_sign": {"agree": 2, "disagree": 0}, "on_each_pair's_order": {"agree": 1, "disagree": 0}, "mean_difference": -0.085, "mean_absolute_difference_as_percent_of_the_mean_size": 8.8, "mean_absolute_difference_in_changes_between_members_as_percent_of_their_mean_size": 1.8}}}]}